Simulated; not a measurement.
{"formula": "La6PSe3S2", "space_group": "C2/m", "property": "optical response and colour of a metal", "method": {"name": "r²SCAN+rVV10", "program": "dft", "known_error": "In our tests on 21 metals, its reflectance near 633 nm missed the measured one by 4 percentage points in the median, but by 19 to 28 in copper, TiN and AuAl₂, and in an earlier test by 38 in VN."}, "notes": ["The spectrum is that of independent particles, without local fields or spin–orbit coupling. The free electrons' damping isn't calculated, but taken as 0.1 eV. The transitions between bands are smeared by 0.1 eV, and their lifetimes, which would smooth peaks and dips, are left out.", "A reflectance is a flat surface's at normal incidence, and the colour is that of its mirror reflection in daylight. They and ε are means over polarisations. The film is free-standing and has that mean ε, and the sunlight is AM1.5G. The sphere is far smaller than the wavelength, and a value for a range is a mean over photon energy. The dip is the lowest clear local minimum from 390 to 750 nm, and its place is only rough.", "r²SCAN+rVV10 misplaces the f levels of La, so the transitions from or to them are unreliable.", "The lowest plasmon is taken as the first energy at which ε₁ rises through zero with an ε₂ under 2, or under 5 if that zero is sharp. The strongest peak of energy loss can lie far higher."], "values": {"unscreened_plasma_energy_of_free_electrons_eV": 3.77, "least_unscreened_plasma_energy_over_polarisations_eV": 3.08, "polarisation_of_plasmon_and_onset": "in the direction in which the crystal conducts best", "lowest_plasmon_eV": 2.0, "interband_onset_eV": null, "width_of_clear_window_above_plasmon_eV": 0.0, "reflectance_percent": {"450 nm": 19, "550 nm": 11, "633 nm": 24, "650 nm": 33}, "permittivity_at_633_nm": {"ε1": -0.34, "ε2": 1.8}, "dip_in_reflectance": {"wavelength_nm": 570, "reflectance_percent": 11}, "interband_ε2": {"0.5 eV": 48, "0.75 eV": 21, "1 eV": 7.0, "1.25 eV": 3.4, "1.5 eV": 2.0, "2 eV": 1.6, "3 eV": 3.4, "5 eV": 6.2}, "plasmonic_quality_−ε1/ε2_at_633_nm": 0.19, "colour_CIELAB": {"L*": 44, "a*": 15, "b*": -11, "C*": 19}, "sunlight_absorbed_by_an_opaque_piece_percent": 48, "daylight_through_a_10_nm_film_percent": 79, "width_of_hyperbolic_range_eV": 0.0, "absorption_of_a_small_sphere_in_water_um2_per_um3": {"400 to 700 nm": 21, "700 to 1350 nm": 25}, "mean_interband_ε2_from_800_to_2500_nm": 14}, "structure": {"cell": {"a": 18.556, "b": 4.234, "c": 8.519, "beta": 104}, "sites": [["La", "4i", 0.1622, 0, 0.0913], ["La", "4i", 0.1703, 0, 0.5734], ["La", "4i", 0.4965, 0, 0.7601], ["P", "2a", 0, 0, 0], ["Se", "2c", 0, 0, 0.5], ["Se", "4i", 0.3332, 0, 0.1677], ["S", "4i", 0.333, 0, 0.6666]], "relaxed_in": "r²SCAN+rVV10", "starting_structure": "a calculated one from the Alexandria database"}, "ground_state": {"method": "r²SCAN+rVV10", "program": "dft", "energy_above_hull_meV_per_atom": 2, "magnetic_order": "none"}, "notes_on_the_results": {"notes": ["The free electrons' plasma energy is 3.77 eV (4.1 at 46° from a, 4.0 along b and 3.1 at 32° from c). The plasmon is given for light polarised in the direction in which the crystal conducts best. With the transitions between bands, the lowest plasmon lies at 2.00 eV, where that polarisation's ε₁ rises through zero and ε₂, with the free electrons' part, is 1.8.", "Up to 8 eV, the mean ε₂ of the transitions between bands has local peaks of 3.7 at 2.8 eV and 8.5 at 5.5 eV. For light polarised in the direction in which the crystal conducts best, the ε₂ of the transitions between bands is already over 1 at 0.3 eV, the lowest energy that is looked at, so no onset is given. It is over 1 at the plasmon, so no clear window, in which it would stay under 1, opens there.", "Between 0.5 and 5 eV, a small sphere of it in water absorbs with its most prominent peak at 1.68 eV, where its cross-section for each volume is 86 μm² per μm³ and ε is −3.3 + 1.9i for the polarisation that absorbs most. The sphere's plasmon needs ε₁ near −3.5 and a small ε₂.", "From 6.87 eV to 7.14 eV, ε₁ is negative for one polarisation and positive for another, and that is the widest of several such stretches. But to count as hyperbolic it has to be larger in size than ε₂ in both, and no such range is 0.05 eV wide. Within that stretch it comes nearest at 6.99 eV, where ε is −0.39 + 7.1i at 5° from a and 0.42 + 7.3i nearly perpendicular to the ab plane."]}, "run_times": {"this_property": ["r²SCAN+rVV10 single point with independent-particle optics (12 atoms, 200 k-points, 161 empty bands, k·p interpolation between the k-points): 70 min on 16 vCPUs (AMD EPYC)."]}}